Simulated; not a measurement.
{"formula": "Ca2SnGe2", "space_group": "P4/mbm", "property": "vacancy", "of": {"defect": "Sn vacancy", "charge": 0}, "method": {"name": "r²SCAN supercell, relaxed in a fixed cell", "program": "dft", "known_error": "In 25 pure metals the vacancy's energy was 0.3 eV from the measured one on average and up to 1.1 eV off; no alloy or metallic compound was checked, and of magnetic compounds only two oxides, whose O vacancies were 0.3 and 0.9 eV too high."}, "notes": ["It is in a supercell of 60 atoms that repeats every 10.5 Å.", "Its cell was run without spin, so no moment was looked for.", "In the compound the chemical potential of Sn is at most its element's, and wherever it is lower, the vacancy costs less by as much.", "The values leave out spin–orbit coupling."], "values": {"formation_energy_with_its_atom_put_in_its_element_eV": 0.85, "the_same_with_no_atom_moved_eV": 0.92, "element_as": "grey Sn (space group Fd-3m)", "change_of_net_moment_muB": null}, "structure": {"cell": {"a": 7.414, "c": 4.457}, "sites": [["Ca", "4g", 0.1773, 0.6773, 0], ["Sn", "2b", 0, 0, 0.5], ["Ge", "4h", 0.381, 0.881, 0.5]], "relaxed_in": "r²SCAN", "starting_structure": "a calculated one from the Materials Project"}, "ground_state": {"method": "r²SCAN", "program": "dft", "energy_above_hull_meV_per_atom": 19, "magnetic_order": "none"}, "notes_on_the_results": {"notes": ["Relaxing moves the nearest atoms: 4 Ge by 0.03 Å inwards; 8 Ca by 0.01 Å outwards.", "A learned potential (PET-OMat) gave DFT its first guess, and found no other low minimum by pushing the atoms around this vacancy."]}, "run_times": {"this_property": ["The learned potential PET-OMat, relaxations of a supercell with a vacancy (59 atoms, 1 defect position): 44 s on 16 vCPUs (AMD EPYC).", "r²SCAN relaxation in a fixed cell, 2 runs (18 k-points): 59 s (60 atoms, 3 steps) and 82 s (59 atoms, 4 steps) on 16 vCPUs (Intel Xeon).", "r²SCAN single point, 2 runs (10 atoms): 16 s (108 k-points) and 36 s (576 k-points) on 4 vCPUs (Intel Xeon).", "r²SCAN single point, 2 runs (59 atoms): 30 s (18 k-points) and 3.3 min (96 k-points) on 16 vCPUs (Intel Xeon).", "Together these used 1.9 vCPU-hours.", "Its runs, timed or not, include those on the perfect crystal, but not any shared ones behind its element's energy."]}}